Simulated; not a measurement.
{"formula": "Y6AuIn5", "space_group": "Cmmm", "property": "orbital make-up of the electronic states", "method": {"name": "r²SCAN, with Löwdin's projections of the states", "program": "our DFT code", "known_error": "In our tests on 61 crystals, our DFT code and VASP agreed within 0.05 eV on a centre and 1 point on a share nine times in ten, but another choice of orbitals often changes a share by 10 to 60% of itself, and typically moves a centre by 0.1 eV, or by 0.3 for an early metal's d and 0.7 for a metal's p."}, "notes": ["Our DFT code projects the states on free atoms' orbitals, made orthogonal by Löwdin's method, and our own script averages over energy, so counts and shares are approximate.", "A shell's centre is the mean energy of the middle 80% of its filled states, over all its element's atoms, and its marks are the means around their 10% and 90% points. Its count includes its share of the bonds, so a formally empty shell has one too.", "Energies are from the Fermi level, and states are counted down to −12 eV, or −17 for Y 4d, In 5s and In 5p. A shell may have gaps between its marks, so its centre is a mean and needn't be a level. Weight in a distant band can pull a mark far out, and the centre too.", "Densities of states are of both spins, and are converged to about 5%, except beside narrow peaks and in dips. Those at the Fermi level are averaged over about 0.1 eV, so beside a steep edge they take in its tail.", "The rest of the states lies in shells that aren't named, such as most elements' outer s, or in no orbital, as between the atoms. Most metals' empty p shells aren't projected on, so their neighbours' counts and shares take in part of that weight.", "The d shell of Y is wide enough to take in part of the neighbours' states, so its weight in the filled states and at the Fermi level can be too high.", "These states are calculated without spin–orbit coupling, which would split Au 5d and In 5p."], "structure": {"cell": {"a": 5.259, "b": 15.793, "c": 7.51}, "sites": [["Y", "4k", 0, 0, 0.2416], ["Y", "8n", 0, 0.3377, 0.2463], ["Au", "2b", 0.5, 0, 0], ["In", "2c", 0.5, 0, 0.5], ["In", "4i", 0, 0.1678, 0], ["In", "4j", 0, 0.1685, 0.5]], "relaxed_in": "r²SCAN", "starting_structure": "a calculated one from the Alexandria database"}, "values": {"filled_shells": {"Y 4d": {"electrons_per_atom": 2.1, "centre_eV": -2.11, "lower_mark_eV": -5.6, "upper_mark_eV": -0.2}, "Au 5d": {"electrons_per_atom": 9.6, "centre_eV": -4.71, "lower_mark_eV": -4.9, "upper_mark_eV": -4.1}, "In 5s": {"electrons_per_atom": 1.2, "centre_eV": -5.91, "lower_mark_eV": -7.4, "upper_mark_eV": -3.1}, "In 5p": {"electrons_per_atom": 2.3, "centre_eV": -2.18, "lower_mark_eV": -5.3, "upper_mark_eV": -0.6}}, "states_at_the_fermi_level_per_eV_per_atom": 0.68, "mean_states_per_eV_per_atom_in_ranges_from_the_fermi_level": {"−1.5 to 0 eV": 0.55, "−0.3 to 0 eV": 0.61, "0 to 0.3 eV": 0.64, "0 to 1.5 eV": 0.98}, "shares_at_the_fermi_level_percent": {"Y 4d": 75, "In 5p": 16, "Au 5d": 3, "In 5s": 2, "the rest": 5}, "states_at_the_fermi_level_per_eV_per_atom_of_its_element": {"Y 4d": 1.01, "Au 5d": 0.23, "In 5s": 0.038, "In 5p": 0.25}}, "ground_state": {"method": "r²SCAN", "program": "our DFT code", "energy_above_hull_meV_per_atom": 43, "magnetic_order": "none"}, "notes_on_the_results": {"notes": ["Within 1.5 eV of the Fermi level the density of states, per eV and atom and averaged over about 0.1 eV, is highest (1.44) at +0.90 eV. Within 1.5 eV of the Fermi level it is lowest (0.43) at +0.40 eV."]}, "run_times": {"this_property": ["Our DFT code, r²SCAN single point with density of states (12 atoms, 245 k-points, 1,521-point k-mesh for the density of states): 41 s on 16 vCPUs (AMD EPYC)."]}}